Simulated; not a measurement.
{"material": "MoSi₂ on 4H-SiC(000-1)", "family": "contacts to silicon carbide", "design": {"semiconductor": "4H-SiC", "face": "(000-1)", "contact": "MoSi2"}, "name": "MoSi₂ on 4H-SiC(000-1)", "semiconductor": "4H-SiC", "semiconductor_face": "(000-1)", "contact": "MoSi2", "contact_structure": "MoSi₂ type", "contact_space_group": "I4/mmm", "spin": "none, so any magnetic order is left out", "terminating_element": null, "segregated_element": null, "method": "Periodic cells of alternating semiconductor and contact, each with two interfaces and its own orientation of the contact, which takes the strain. The learned potential PET-MAD chose each cell's endings and arrangement. Our DFT code then relaxed all but the semiconductor's middle in r²SCAN (PAW, 480 eV). A barrier joins r²SCAN's Fermi level to the bulk's HSE06 band edges through the electrostatic potential in that middle, with spin–orbit coupling in the valence edge. It is the named face's, and the interface energy is the mean of that face's and the opposite one's. The interface energy is against the bulk semiconductor and the strained contact, whose strain energy is the learned potential's, at the chemical potentials given, and against the pure element for any added atoms. A relaxation has settled once its forces are under 0.12 eV/Å and the next step promises under 0.03 eV, or once they are under 0.35 eV/Å and two steps have gained under 0.03 eV.", "check_against_measurements": {"summary": "This method failed its comparison with measurements on such contacts. Against 8 published barriers of cleanly laid or reacted contacts on bare 6H-SiC, it was 0.39 eV off (root mean square), and 0.18 eV too high on average. Seven more, on oxygen-covered 3C-SiC, were 0.71 eV too low. Over all 15, the difference between two contacts was 0.51 eV off, which is worse than the 0.41 eV of predicting none, and had the right sign in only 12 of 23 pairs that differ by 0.2 eV or more. Most compounds, and interface energies, are unchecked. The calculated gaps are 0.11 to 0.14 eV under the measured ones in Hara's thesis (Kyoto University). So these values are this method's, and aren't known to be a real contact's.", "properties": {}}, "notes": ["on this polar face the barrier is rough, as the potential's slope in the semiconductor's middle is followed in a straight line to the face", "every interface is clean and at 0 K; the search lets the outer 3 to 4 Å of each crystal mix, which for a reactive metal can take up most or all of the contact, as that may be only 11 Å thick", "the search is short and can miss the lowest arrangement, and the barriers have no image lowering or band bending", "the k-mesh is shifted to leave out the zone's centre, so states at a band's very edge aren't sampled; a negative barrier means that the Fermi level lies in the band, and its size is rough", "VASP supplied the band edges' small steps from the k-mesh to the true extrema, and the spin–orbit shift", "the search could add or remove outer atoms, so the element that meets the contact needn't be the one that usually ends this face"], "caution": "Some of these results are doubtful; see the notes after them.", "electron_barrier_eV": 1.47, "hole_barrier_eV": 1.67, "hse06_band_gap_eV": 3.14, "interface_energy_J_per_m2": 2.49, "values_are": "means over the cells", "cells_without_a_result": 0, "barrier_standard_error_eV": 0.19, "barrier_standard_error_is": "from the 0.27 eV by which such a contact's cells usually scatter", "chemical_potentials_against_the_elements_eV": {"Si": -0.35, "C": -0.36, "Mo": -0.71}, "cells": [{"contact_face": "(110)", "contact_strains_percent": [2.2, 1.9], "area_angstrom2": 73.7, "formula": "C82Mo23Si128", "electron_barrier_eV": 1.48, "hole_barrier_eV": 1.66, "interface_energy_J_per_m2": 2.57, "rough_electron_barrier_at_the_opposite_face_eV": 1.8, "k_mesh": [4, 4, 1], "largest_force_eV_per_angstrom": 0.179, "relaxation_settled": false, "thickest_mixed_layer_angstrom": 0.0, "contact_atoms": 70, "contact_atoms_over_3.6_angstrom_from_the_semiconductors": 46, "structure_from_the_learned_potential": {"lattice_angstrom": [[9.227, 0.0, 0.0], [4.614, 7.991, 0.0], [-0.255, -3.156, 36.579]], "species": ["Si", "Si", "Si", "Si", "Si", "Si", "Mo", "Si", "Mo", "Si", "Mo", "Mo", "Si", "Si", "Mo", "Mo", "Si", "Mo", "Si", "Si", "Si", "Si", "Mo", "Si", "C", "Si", "Si", "Si", "Si", "Si", "Si", "Si", "Si", "Si", "C", "C", "C", "C", "C", "C", "C", "C", "C", "Si", "Si", "Si", "Si", "Si", "Si", "Si", "Si", "Si", "C", "C", "C", "C", "C", "C", "C", "C", "C", "Si", "Si", "Si", "Si", "Si", "Si", "Si", "Si", "Si", "C", "C", "C", "C", "C", "C", "C", "C", "C", "Si", "Si", "Si", "Si", "Si", "Si", "Si", "Si", "Si", "C", "C", "C", "C", "C", "C", "C", "C", "C", "Si", "Si", "Si", "Si", "Si", "Si", "Si", "Si", "Si", "C", "C", "C", "C", "C", "C", "C", "C", "C", "Si", "Si", "Si", "Si", "Si", "Si", "Si", "Si", "Si", "C", "C", "C", "C", "C", "C", "C", "C", "C", "Si", "Si", "Si", "Si", "Si", "Si", "Si", "Si", "Si", "C", "C", "C", "C", "C", "C", "C", "C", "C", "Si", "Si", "Si", "Si", "Si", "Si", "Si", "Si", "Si", "C", "C", "C", "C", "C", "C", "C", "C", "C", "Si", "Si", "Si", "Si", "Si", "Si", "Si", "Si", "Si", "C", "C", "C", "C", "C", "C", "C", "C", "C", "Si", "Si", "Si", "Si", "Si", "Si", "Mo", "Mo", "Mo", "Si", "Si", "Mo", "Mo", "Si", "Si", "Si", "Mo", "Si", "Si", "Si", "Mo", "Si", "Si", "Si", "Si", "Si", "Mo", "Mo", "Mo", "Mo", "Si", "Si", "Si", "Si", "Si", "Si", "Si", "Si", "Mo", "Mo", "Mo", "Mo", "Si", "Si", "Si", "Si"], "cartesian_positions_angstrom": [[1.802, 0.512, -15.204], [8.798, 7.191, -15.192], [6.437, 0.515, -15.174], [4.159, 7.181, -15.154], [6.466, 3.192, -15.126], [8.75, 4.472, -15.113], [8.76, 1.866, -15.165], [11.082, 3.232, -15.083], [6.447, 5.836, -15.141], [4.125, 4.512, -15.078], [4.151, 1.88, -15.135], [11.076, 5.823, -15.107], [2.844, 1.4, -13.101], [7.744, 6.326, -13.088], [5.248, 7.886, -13.019], [9.98, 7.832, -13.01], [7.606, 1.158, -12.991], [7.579, 3.781, -12.942], [12.222, 6.551, -12.888], [5.347, 5.251, -12.831], [5.293, 2.459, -12.813], [9.829, 2.508, -12.779], [2.996, 3.883, -12.814], [9.914, 5.197, -12.707], [7.65, 7.88, -12.119], [0.034, 0.006, -10.5], [10.709, 7.986, -10.482], [7.697, 2.721, -10.472], [6.163, 5.288, -10.428], [12.295, 5.357, -10.408], [4.607, 2.652, -10.396], [10.753, 2.675, -10.365], [9.279, 5.316, -10.366], [7.68, 7.978, -10.313], [7.682, 0.901, -9.88], [3.073, 3.567, -9.78], [4.629, 6.216, -9.8], [7.703, 6.182, -9.774], [6.14, 3.536, -9.759], [1.538, 0.903, -9.739], [9.234, 3.554, -9.73], [4.593, 0.896, -9.734], [10.778, 6.235, -9.732], [7.687, 0.894, -7.944], [4.621, 6.219, -7.897], [3.076, 3.561, -7.862], [6.146, 3.546, -7.87], [1.53, 0.899, -7.862], [7.692, 6.199, -7.87], [4.613, 0.896, -7.86], [10.771, 6.225, -7.863], [9.23, 3.55, -7.852], [12.314, 7.119, -7.271], [4.614, 4.446, -7.253], [6.156, 7.103, -7.26], [6.159, 1.771, -7.258], [3.072, 1.786, -7.242], [9.214, 1.772, -7.253], [10.767, 4.445, -7.241], [9.223, 7.104, -7.248], [7.685, 4.433, -7.242], [6.157, 1.774, -5.359], [7.688, 4.438, -5.35], [9.225, 7.104, -5.354], [9.22, 1.774, -5.357], [10.768, 4.442, -5.348], [12.308, 7.112, -5.366], [3.075, 1.78, -5.35], [4.613, 4.443, -5.354], [6.153, 7.103, -5.359], [7.688, 0.888, -4.718], [9.228, 3.551, -4.721], [10.768, 6.22, -4.725], [1.536, 0.889, -4.724], [3.077, 3.554, -4.717], [4.614, 6.219, -4.724], [4.615, 0.89, -4.723], [6.15, 3.551, -4.722], [7.689, 6.215, -4.72], [7.69, 0.888, -2.832], [9.227, 3.552, -2.832], [10.765, 6.215, -2.832], [1.538, 0.888, -2.832], [3.076, 3.552, -2.832], [4.614, 6.215, -2.832], [4.614, 0.888, -2.832], [6.152, 3.552, -2.832], [7.69, 6.215, -2.832], [0.0, 0.0, -2.209], [1.538, 2.664, -2.209], [3.076, 5.327, -2.209], [3.076, 0.0, -2.209], [4.614, 2.664, -2.209], [6.152, 5.327, -2.209], [6.152, 0.0, -2.209], [7.69, 2.664, -2.209], [9.227, 5.327, -2.209], [0.0, 0.0, -0.315], [1.538, 2.664, -0.315], [3.076, 5.327, -0.315], [3.076, 0.0, -0.315], [4.614, 2.664, -0.315], [6.152, 5.327, -0.315], [6.152, 0.0, -0.315], [7.69, 2.664, -0.315], [9.227, 5.327, -0.315], [7.69, 0.888, 0.315], [9.227, 3.552, 0.315], [10.765, 6.215, 0.315], [1.538, 0.888, 0.315], [3.076, 3.552, 0.315], [4.614, 6.215, 0.315], [4.614, 0.888, 0.315], [6.152, 3.552, 0.315], [7.69, 6.215, 0.315], [7.69, 0.888, 2.203], [9.227, 3.552, 2.203], [10.765, 6.215, 2.203], [1.538, 0.888, 2.203], [3.076, 3.552, 2.203], [4.614, 6.215, 2.203], [4.614, 0.888, 2.203], [6.152, 3.552, 2.203], [7.69, 6.215, 2.203], [6.152, 1.776, 2.826], [7.69, 4.44, 2.826], [9.227, 7.103, 2.826], [9.227, 1.776, 2.826], [10.765, 4.44, 2.826], [12.303, 7.103, 2.826], [3.076, 1.776, 2.826], [4.614, 4.44, 2.826], [6.152, 7.103, 2.826], [6.151, 1.777, 4.724], [7.692, 4.438, 4.73], [9.226, 7.102, 4.722], [9.23, 1.777, 4.724], [10.765, 4.436, 4.723], [12.304, 7.102, 4.724], [3.072, 1.777, 4.724], [4.611, 4.438, 4.73], [6.152, 7.106, 4.73], [7.693, 0.889, 5.344], [9.234, 3.546, 5.363], [10.764, 6.21, 5.342], [1.537, 0.896, 5.363], [3.067, 3.546, 5.36], [4.616, 6.215, 5.354], [4.609, 0.888, 5.342], [6.152, 3.553, 5.354], [7.688, 6.214, 5.353], [4.603, 0.89, 7.234], [10.764, 6.201, 7.234], [7.698, 0.89, 7.238], [7.684, 6.21, 7.252], [6.154, 3.556, 7.254], [4.62, 6.211, 7.254], [3.063, 3.541, 7.265], [1.536, 0.9, 7.271], [9.238, 3.54, 7.271], [6.151, -0.003, 7.807], [4.608, 2.669, 7.845], [3.08, 5.315, 7.845], [9.223, 5.314, 7.852], [3.064, -0.001, 7.852], [0.007, 0.0, 7.863], [7.695, 2.665, 7.864], [6.153, 5.326, 7.884], [1.536, 2.661, 7.976], [10.76, 7.983, 9.684], [4.625, 2.678, 9.749], [3.097, 5.325, 9.748], [9.211, 5.324, 9.762], [7.682, 7.974, 9.763], [4.626, 7.97, 9.779], [7.681, 2.679, 9.78], [6.156, 5.326, 9.823], [1.54, 2.661, 9.982], [4.599, 0.897, 10.26], [10.769, 6.192, 10.262], [7.692, 0.886, 10.287], [4.59, 6.22, 10.39], [6.146, 3.523, 10.39], [7.722, 6.231, 10.395], [3.117, 3.572, 10.471], [1.543, 0.838, 10.501], [9.191, 3.576, 10.502], [10.798, 6.362, 12.125], [4.766, 0.834, 12.126], [7.471, 0.756, 12.146], [3.799, 3.965, 12.28], [1.601, 0.087, 12.346], [8.564, 4.005, 12.344], [6.153, 2.875, 12.602], [4.029, 6.554, 12.606], [8.37, 6.607, 12.621], [6.227, 5.372, 12.687], [2.666, 3.314, 14.47], [9.639, 4.67, 14.703], [2.715, 0.682, 14.709], [9.695, 2.045, 14.668], [9.689, 7.369, 14.662], [5.018, 2.035, 14.679], [7.398, 0.716, 14.747], [11.961, 5.991, 14.679], [7.373, 3.342, 14.701], [5.045, 7.378, 14.705], [5.04, 4.686, 14.789], [7.356, 6.021, 14.784], [8.536, 4.036, 16.907], [6.23, 0.045, 16.917], [3.872, 4.01, 16.915], [1.616, 0.048, 16.918], [6.193, 2.684, 16.958], [8.52, 6.693, 16.946], [1.587, 2.694, 16.952], [3.888, 6.686, 16.96], [10.804, 5.344, 16.915], [8.5, 1.355, 16.928], [6.161, 5.333, 16.947], [3.875, 1.354, 16.925], [7.38, 6.043, 19.174], [5.056, 2.031, 19.184], [11.993, 6.037, 19.179], [9.686, 2.036, 19.185], [5.044, 4.684, 19.184], [2.743, 0.694, 19.206], [9.657, 4.693, 19.183], [7.35, 0.698, 19.193], [9.651, 7.354, 19.178], [7.332, 3.341, 19.172], [5.035, 7.352, 19.184], [2.712, 3.338, 19.195]]}, "structure_relaxed_in_r2scan": {"lattice_angstrom": [[9.227, 0.0, 0.0], [4.614, 7.991, 0.0], [0.351, -2.894, 36.375]], "species": ["Si", "Si", "Si", "Si", "Si", "Si", "Mo", "Si", "Mo", "Si", "Mo", "Mo", "Si", "Si", "Mo", "Mo", "Si", "Mo", "Si", "Si", "Si", "Si", "Mo", "Si", "C", "Si", "Si", "Si", "Si", "Si", "Si", "Si", "Si", "Si", "C", "C", "C", "C", "C", "C", "C", "C", "C", "Si", "Si", "Si", "Si", "Si", "Si", "Si", "Si", "Si", "C", "C", "C", "C", "C", "C", "C", "C", "C", "Si", "Si", "Si", "Si", "Si", "Si", "Si", "Si", "Si", "C", "C", "C", "C", "C", "C", "C", "C", "C", "Si", "Si", "Si", "Si", "Si", "Si", "Si", "Si", "Si", "C", "C", "C", "C", "C", "C", "C", "C", "C", "Si", "Si", "Si", "Si", "Si", "Si", "Si", "Si", "Si", "C", "C", "C", "C", "C", "C", "C", "C", "C", "Si", "Si", "Si", "Si", "Si", "Si", "Si", "Si", "Si", "C", "C", "C", "C", "C", "C", "C", "C", "C", "Si", "Si", "Si", "Si", "Si", "Si", "Si", "Si", "Si", "C", "C", "C", "C", "C", "C", "C", "C", "C", "Si", "Si", "Si", "Si", "Si", "Si", "Si", "Si", "Si", "C", "C", "C", "C", "C", "C", "C", "C", "C", "Si", "Si", "Si", "Si", "Si", "Si", "Si", "Si", "Si", "C", "C", "C", "C", "C", "C", "C", "C", "C", "Si", "Si", "Si", "Si", "Si", "Si", "Mo", "Mo", "Mo", "Si", "Si", "Mo", "Mo", "Si", "Si", "Si", "Mo", "Si", "Si", "Si", "Mo", "Si", "Si", "Si", "Si", "Si", "Mo", "Mo", "Mo", "Mo", "Si", "Si", "Si", "Si", "Si", "Si", "Si", "Si", "Mo", "Mo", "Mo", "Mo", "Si", "Si", "Si", "Si"], "cartesian_positions_angstrom": [[1.731, 0.555, -15.195], [8.708, 7.217, -15.176], [6.364, 0.554, -15.159], [4.057, 7.211, -15.13], [6.379, 3.221, -15.112], [8.672, 4.518, -15.098], [8.675, 1.895, -15.174], [10.995, 3.258, -15.082], [6.36, 5.885, -15.146], [4.037, 4.541, -15.096], [4.065, 1.918, -15.139], [11.001, 5.857, -15.136], [2.721, 1.403, -13.1], [7.71, 6.373, -13.089], [5.17, 7.931, -13.031], [9.899, 7.844, -13.036], [7.525, 1.179, -12.979], [7.474, 3.836, -12.952], [12.12, 6.618, -12.858], [5.245, 5.282, -12.881], [5.227, 2.478, -12.83], [9.736, 2.538, -12.8], [2.896, 3.863, -12.756], [9.81, 5.218, -12.646], [7.566, 7.911, -12.111], [0.028, 0.011, -10.504], [10.699, 7.973, -10.482], [7.708, 2.724, -10.484], [6.174, 5.294, -10.422], [12.276, 5.342, -10.384], [4.584, 2.645, -10.369], [10.782, 2.687, -10.351], [9.297, 5.312, -10.338], [7.662, 7.976, -10.306], [7.677, 0.901, -9.879], [3.08, 3.567, -9.721], [4.623, 6.208, -9.809], [7.706, 6.183, -9.768], [6.131, 3.536, -9.776], [1.532, 0.907, -9.737], [9.243, 3.546, -9.729], [4.579, 0.885, -9.734], [10.782, 6.238, -9.704], [7.684, 0.892, -7.945], [4.616, 6.213, -7.899], [3.076, 3.556, -7.829], [6.142, 3.538, -7.874], [1.528, 0.899, -7.863], [7.692, 6.196, -7.871], [4.606, 0.889, -7.858], [10.776, 6.223, -7.852], [9.236, 3.544, -7.853], [12.316, 7.116, -7.265], [4.618, 4.444, -7.242], [6.154, 7.1, -7.262], [6.154, 1.767, -7.255], [3.07, 1.779, -7.226], [9.213, 1.77, -7.25], [10.768, 4.444, -7.225], [9.224, 7.099, -7.244], [7.686, 4.426, -7.248], [6.156, 1.771, -5.357], [7.688, 4.436, -5.352], [9.226, 7.101, -5.352], [9.22, 1.771, -5.357], [10.766, 4.442, -5.34], [12.312, 7.111, -5.365], [3.074, 1.775, -5.342], [4.618, 4.445, -5.35], [6.151, 7.1, -5.36], [7.689, 0.886, -4.717], [9.227, 3.548, -4.719], [10.77, 6.222, -4.721], [1.534, 0.885, -4.721], [3.079, 3.553, -4.715], [4.614, 6.218, -4.72], [4.616, 0.886, -4.719], [6.151, 3.549, -4.72], [7.688, 6.213, -4.721], [7.69, 0.888, -2.832], [9.227, 3.552, -2.832], [10.765, 6.215, -2.832], [1.538, 0.888, -2.832], [3.076, 3.552, -2.832], [4.614, 6.215, -2.832], [4.614, 0.888, -2.832], [6.152, 3.552, -2.832], [7.69, 6.215, -2.832], [0.0, 0.0, -2.209], [1.538, 2.664, -2.209], [3.076, 5.327, -2.209], [3.076, 0.0, -2.209], [4.614, 2.664, -2.209], [6.152, 5.327, -2.209], [6.152, 0.0, -2.209], [7.69, 2.664, -2.209], [9.227, 5.327, -2.209], [0.0, 0.0, -0.315], [1.538, 2.664, -0.315], [3.076, 5.327, -0.315], [3.076, 0.0, -0.315], [4.614, 2.664, -0.315], [6.152, 5.327, -0.315], [6.152, 0.0, -0.315], [7.69, 2.664, -0.315], [9.227, 5.327, -0.315], [7.69, 0.888, 0.315], [9.227, 3.552, 0.315], [10.765, 6.215, 0.315], [1.538, 0.888, 0.315], [3.076, 3.552, 0.315], [4.614, 6.215, 0.315], [4.614, 0.888, 0.315], [6.152, 3.552, 0.315], [7.69, 6.215, 0.315], [7.69, 0.888, 2.203], [9.227, 3.552, 2.203], [10.765, 6.215, 2.203], [1.538, 0.888, 2.203], [3.076, 3.552, 2.203], [4.614, 6.215, 2.203], [4.614, 0.888, 2.203], [6.152, 3.552, 2.203], [7.69, 6.215, 2.203], [6.152, 1.776, 2.826], [7.69, 4.44, 2.826], [9.227, 7.103, 2.826], [9.227, 1.776, 2.826], [10.765, 4.44, 2.826], [12.303, 7.103, 2.826], [3.076, 1.776, 2.826], [4.614, 4.44, 2.826], [6.152, 7.103, 2.826], [6.15, 1.772, 4.719], [7.692, 4.44, 4.724], [9.225, 7.1, 4.713], [9.229, 1.775, 4.72], [10.76, 4.441, 4.722], [12.299, 7.105, 4.718], [3.071, 1.774, 4.722], [4.61, 4.439, 4.729], [6.149, 7.106, 4.724], [7.69, 0.888, 5.357], [9.232, 3.543, 5.362], [10.762, 6.22, 5.35], [1.534, 0.894, 5.365], [3.065, 3.548, 5.361], [4.607, 6.221, 5.35], [4.611, 0.882, 5.346], [6.153, 3.545, 5.349], [7.689, 6.219, 5.347], [4.606, 0.885, 7.226], [10.76, 6.212, 7.228], [7.696, 0.89, 7.244], [7.686, 6.213, 7.227], [6.152, 3.544, 7.24], [4.607, 6.219, 7.239], [3.058, 3.542, 7.264], [1.538, 0.907, 7.259], [9.248, 3.542, 7.257], [6.144, -0.003, 7.856], [4.603, 2.644, 7.854], [3.055, 5.329, 7.856], [9.228, 5.323, 7.848], [3.07, 0.001, 7.847], [0.01, 0.01, 7.865], [7.707, 2.666, 7.863], [6.151, 5.328, 7.824], [1.541, 2.663, 7.967], [10.758, 7.986, 9.736], [4.621, 2.656, 9.748], [3.071, 5.332, 9.748], [9.207, 5.304, 9.72], [7.662, 7.985, 9.721], [4.638, 7.992, 9.766], [7.702, 2.683, 9.764], [6.119, 5.308, 9.707], [1.596, 2.696, 9.952], [4.584, 0.834, 10.424], [10.704, 6.214, 10.422], [7.688, 0.885, 10.326], [4.598, 6.213, 10.29], [6.146, 3.538, 10.294], [7.673, 6.206, 10.32], [3.17, 3.603, 10.463], [1.578, 0.876, 10.482], [9.237, 3.59, 10.482], [11.291, 6.158, 12.339], [4.825, 1.374, 12.34], [7.405, 0.726, 12.192], [4.021, 4.101, 12.211], [1.983, 0.289, 12.305], [8.927, 4.23, 12.307], [6.546, 3.13, 12.424], [4.451, 6.767, 12.42], [8.933, 6.932, 12.105], [6.806, 5.704, 12.266], [3.19, 3.614, 14.372], [10.154, 5.008, 14.432], [3.267, 0.959, 14.43], [10.188, 2.328, 14.477], [10.204, 7.666, 14.478], [5.534, 2.397, 14.578], [7.914, 1.013, 14.573], [12.538, 6.254, 14.572], [7.856, 3.629, 14.511], [5.539, 7.649, 14.512], [5.582, 4.997, 14.586], [7.884, 6.325, 14.478], [9.039, 4.327, 16.728], [6.748, 0.342, 16.737], [4.42, 4.323, 16.722], [2.122, 0.333, 16.734], [6.718, 2.978, 16.776], [9.03, 6.983, 16.716], [2.099, 2.985, 16.733], [4.407, 6.991, 16.779], [11.315, 5.634, 16.739], [9.026, 1.656, 16.758], [6.697, 5.637, 16.739], [4.386, 1.646, 16.747], [7.891, 6.332, 18.976], [5.578, 2.326, 18.995], [12.507, 6.332, 18.992], [10.206, 2.33, 18.997], [5.566, 4.978, 18.98], [3.266, 0.976, 18.99], [10.178, 4.993, 18.983], [7.873, 1.003, 18.988], [10.17, 7.646, 18.978], [7.862, 3.639, 18.996], [5.554, 7.649, 19.003], [3.24, 3.635, 19.007]]}}, {"contact_face": "(110)", "contact_strains_percent": [4.1, 3.8], "area_angstrom2": 57.4, "formula": "C63Mo17Si99", "electron_barrier_eV": 1.45, "hole_barrier_eV": 1.68, "interface_energy_J_per_m2": 2.41, "rough_electron_barrier_at_the_opposite_face_eV": 1.47, "k_mesh": [4, 4, 1], "largest_force_eV_per_angstrom": 0.058, "relaxation_settled": true, "thickest_mixed_layer_angstrom": 0.0, "contact_atoms": 53, "contact_atoms_over_3.6_angstrom_from_the_semiconductors": 36, "structure_from_the_learned_potential": {"lattice_angstrom": [[6.152, 5.327, 0.0], [-7.689, 2.664, 0.0], [-5.374, -1.285, 36.169]], "species": ["Si", "Si", "Si", "Si", "Si", "Si", "Mo", "Mo", "Mo", "Mo", "Si", "Si", "Si", "Si", "Mo", "Si", "Si", "Mo", "Si", "Si", "Si", "Si", "Si", "Si", "Si", "C", "C", "C", "C", "C", "C", "C", "Si", "Si", "Si", "Si", "Si", "Si", "Si", "C", "C", "C", "C", "C", "C", "C", "Si", "Si", "Si", "Si", "Si", "Si", "Si", "C", "C", "C", "C", "C", "C", "C", "Si", "Si", "Si", "Si", "Si", "Si", "Si", "C", "C", "C", "C", "C", "C", "C", "Si", "Si", "Si", "Si", "Si", "Si", "Si", "C", "C", "C", "C", "C", "C", "C", "Si", "Si", "Si", "Si", "Si", "Si", "Si", "C", "C", "C", "C", "C", "C", "C", "Si", "Si", "Si", "Si", "Si", "Si", "Si", "C", "C", "C", "C", "C", "C", "C", "Si", "Si", "Si", "Si", "Si", "Si", "Si", "C", "C", "C", "C", "C", "C", "C", "Si", "Si", "Si", "Si", "Si", "Si", "Si", "C", "C", "C", "C", "C", "C", "C", "Mo", "Si", "Si", "Si", "Si", "Si", "Si", "Mo", "Mo", "Mo", "Si", "Mo", "Si", "Si", "Si", "Si", "Si", "Si", "Si", "Si", "Mo", "Mo", "Mo", "Si", "Si", "Si", "Si", "Si", "Si", "Mo", "Mo", "Mo", "Si", "Si", "Si"], "cartesian_positions_angstrom": [[3.316, 3.096, -15.049], [-1.809, 4.872, -15.046], [-1.25, 2.18, -14.955], [1.235, 1.321, -14.957], [0.295, 6.647, -14.934], [2.761, 5.784, -14.927], [5.368, 4.896, -14.991], [-3.873, 3.06, -14.98], [0.757, 4.0, -14.938], [-3.084, 5.317, -12.969], [-2.511, 2.728, -12.791], [-0.547, 4.53, -12.791], [2.046, 3.455, -12.792], [4.061, 5.238, -12.762], [-0.029, 1.744, -12.755], [-1.134, 7.114, -12.789], [-5.035, 3.539, -12.761], [1.548, 6.215, -12.677], [-3.075, 5.325, -10.466], [-4.598, 2.7, -10.409], [0.005, 0.05, -10.411], [-0.017, 5.307, -10.404], [3.099, 5.317, -10.4], [1.472, 2.67, -10.405], [-1.496, 2.621, -10.39], [1.54, 6.219, -9.839], [3.057, 3.542, -9.796], [-1.534, 6.233, -9.796], [-3.051, 3.545, -9.777], [-6.14, 3.564, -9.759], [-1.544, 0.873, -9.725], [-0.014, 3.564, -9.716], [3.069, 3.55, -7.89], [1.538, 6.22, -7.889], [-1.538, 6.223, -7.891], [-3.067, 3.553, -7.882], [-6.144, 3.557, -7.865], [-1.542, 0.883, -7.847], [-0.006, 3.562, -7.843], [0.002, 7.104, -7.264], [1.541, 4.45, -7.256], [-3.082, 1.778, -7.254], [-4.608, 4.443, -7.256], [4.61, 4.432, -7.255], [-1.544, 4.451, -7.248], [0.001, 1.777, -7.244], [0.002, 1.777, -5.349], [1.541, 4.445, -5.354], [-4.611, 4.443, -5.357], [4.614, 4.437, -5.356], [-3.079, 1.778, -5.354], [-1.54, 4.445, -5.352], [0.002, 7.103, -5.358], [-6.149, 3.552, -4.724], [3.076, 3.553, -4.723], [-3.076, 3.554, -4.722], [-1.537, 6.218, -4.722], [-1.539, 0.888, -4.724], [0.001, 3.555, -4.724], [1.537, 6.218, -4.722], [-6.152, 3.552, -2.832], [3.076, 3.552, -2.832], [-3.076, 3.552, -2.832], [-1.538, 6.215, -2.832], [-1.538, 0.888, -2.832], [0.0, 3.552, -2.832], [1.538, 6.215, -2.832], [-4.614, 2.664, -2.209], [-3.076, 5.327, -2.209], [-1.538, 2.664, -2.209], [0.0, 5.327, -2.209], [0.0, 0.0, -2.209], [1.538, 2.664, -2.209], [3.076, 5.327, -2.209], [-4.614, 2.664, -0.315], [-3.076, 5.327, -0.315], [-1.538, 2.664, -0.315], [0.0, 5.327, -0.315], [0.0, 0.0, -0.315], [1.538, 2.664, -0.315], [3.076, 5.327, -0.315], [-6.152, 3.552, 0.315], [3.076, 3.552, 0.315], [-3.076, 3.552, 0.315], [-1.538, 6.215, 0.315], [-1.538, 0.888, 0.315], [0.0, 3.552, 0.315], [1.538, 6.215, 0.315], [-6.152, 3.552, 2.203], [3.076, 3.552, 2.203], [-3.076, 3.552, 2.203], [-1.538, 6.215, 2.203], [-1.538, 0.888, 2.203], [0.0, 3.552, 2.203], [1.538, 6.215, 2.203], [0.0, 1.776, 2.826], [1.538, 4.44, 2.826], [-4.614, 4.44, 2.826], [4.614, 4.44, 2.826], [-3.076, 1.776, 2.826], [-1.538, 4.44, 2.826], [0.0, 7.103, 2.826], [0.003, 1.776, 4.723], [1.537, 4.441, 4.723], [-4.615, 4.437, 4.72], [4.613, 4.439, 4.715], [-3.077, 1.776, 4.72], [-1.54, 4.437, 4.723], [0.001, 7.103, 4.72], [-6.149, 3.547, 5.361], [3.078, 3.55, 5.348], [-3.082, 3.549, 5.361], [-1.539, 6.215, 5.347], [-1.538, 0.886, 5.348], [-0.0, 3.552, 5.359], [1.538, 6.219, 5.36], [3.08, 3.543, 7.229], [-1.544, 0.884, 7.229], [-1.536, 6.216, 7.229], [-6.144, 3.545, 7.251], [-3.087, 3.544, 7.252], [1.534, 6.223, 7.251], [-0.0, 3.552, 7.249], [-1.551, 2.652, 7.855], [3.072, 5.314, 7.858], [1.554, 2.657, 7.859], [-0.005, 5.342, 7.863], [-3.066, 5.327, 7.866], [-0.006, -0.0, 7.859], [-4.617, 2.66, 7.93], [3.07, 5.308, 9.737], [-1.533, 2.684, 9.74], [1.529, 2.659, 9.751], [-3.053, 5.32, 9.756], [0.0, 0.009, 9.744], [0.01, 5.319, 9.761], [-4.622, 2.661, 9.87], [0.003, 3.552, 10.284], [-1.563, 0.876, 10.377], [-3.077, 3.584, 10.415], [3.12, 3.519, 10.419], [1.562, 6.18, 10.42], [-1.528, 6.253, 10.431], [-6.194, 3.549, 10.416], [4.602, 4.558, 12.223], [-1.639, 1.64, 12.247], [1.726, 5.598, 12.244], [-2.723, 3.741, 12.307], [0.921, 1.142, 12.248], [2.526, 3.23, 12.325], [-1.036, 5.796, 12.35], [0.008, 3.549, 12.503], [-3.838, 4.906, 14.421], [0.74, 5.848, 14.491], [-5.851, 3.098, 14.339], [-0.778, 1.359, 14.582], [-1.859, 6.774, 14.468], [3.354, 4.951, 14.473], [-3.361, 2.243, 14.462], [-1.28, 4.035, 14.601], [1.277, 3.11, 14.605], [2.009, 5.374, 16.713], [-2.619, 4.494, 16.726], [0.513, 0.928, 16.707], [4.592, 4.446, 16.713], [0.004, 3.611, 16.751], [-4.618, 2.706, 16.704], [-0.511, 6.253, 16.725], [2.608, 2.681, 16.726], [-2.027, 1.804, 16.723], [-3.384, 2.27, 18.936], [-1.825, 6.707, 18.955], [1.255, 3.151, 18.966], [-0.776, 1.362, 18.939], [0.765, 5.818, 18.956], [-3.855, 4.912, 18.967], [-5.861, 3.128, 18.943], [3.354, 4.915, 18.952], [-1.271, 4.027, 18.965]]}, "structure_relaxed_in_r2scan": {"lattice_angstrom": [[6.152, 5.327, 0.0], [-7.689, 2.664, 0.0], [-5.091, -1.267, 36.177]], "species": ["Si", "Si", "Si", "Si", "Si", "Si", "Mo", "Mo", "Mo", "Mo", "Si", "Si", "Si", "Si", "Mo", "Si", "Si", "Mo", "Si", "Si", "Si", "Si", "Si", "Si", "Si", "C", "C", "C", "C", "C", "C", "C", "Si", "Si", "Si", "Si", "Si", "Si", "Si", "C", "C", "C", "C", "C", "C", "C", "Si", "Si", "Si", "Si", "Si", "Si", "Si", "C", "C", "C", "C", "C", "C", "C", "Si", "Si", "Si", "Si", "Si", "Si", "Si", "C", "C", "C", "C", "C", "C", "C", "Si", "Si", "Si", "Si", "Si", "Si", "Si", "C", "C", "C", "C", "C", "C", "C", "Si", "Si", "Si", "Si", "Si", "Si", "Si", "C", "C", "C", "C", "C", "C", "C", "Si", "Si", "Si", "Si", "Si", "Si", "Si", "C", "C", "C", "C", "C", "C", "C", "Si", "Si", "Si", "Si", "Si", "Si", "Si", "C", "C", "C", "C", "C", "C", "C", "Si", "Si", "Si", "Si", "Si", "Si", "Si", "C", "C", "C", "C", "C", "C", "C", "Mo", "Si", "Si", "Si", "Si", "Si", "Si", "Mo", "Mo", "Mo", "Si", "Mo", "Si", "Si", "Si", "Si", "Si", "Si", "Si", "Si", "Mo", "Mo", "Mo", "Si", "Si", "Si", "Si", "Si", "Si", "Mo", "Mo", "Mo", "Si", "Si", "Si"], "cartesian_positions_angstrom": [[3.072, 3.079, -15.032], [-2.025, 4.875, -15.033], [-1.506, 2.189, -14.966], [1.01, 1.317, -14.97], [0.043, 6.651, -14.951], [2.524, 5.762, -14.913], [5.124, 4.905, -14.964], [-4.113, 3.056, -15.01], [0.528, 3.995, -14.937], [-3.287, 5.283, -12.977], [-2.774, 2.688, -12.833], [-0.807, 4.464, -12.777], [1.821, 3.469, -12.765], [3.817, 5.197, -12.674], [-0.304, 1.792, -12.744], [-1.357, 7.104, -12.773], [-5.25, 3.545, -12.805], [1.281, 6.24, -12.666], [-3.093, 5.316, -10.49], [-4.596, 2.682, -10.438], [-0.017, 0.049, -10.412], [-0.023, 5.306, -10.385], [3.126, 5.312, -10.366], [1.47, 2.7, -10.409], [-1.451, 2.6, -10.414], [1.549, 6.213, -9.825], [3.053, 3.541, -9.771], [-1.545, 6.23, -9.794], [-3.036, 3.523, -9.807], [-6.138, 3.566, -9.792], [-1.534, 0.873, -9.678], [-0.008, 3.572, -9.691], [3.066, 3.549, -7.882], [1.536, 6.217, -7.875], [-1.543, 6.218, -7.895], [-3.065, 3.54, -7.904], [-6.143, 3.557, -7.883], [-1.539, 0.881, -7.826], [-0.005, 3.562, -7.836], [-0.0, 7.106, -7.265], [1.541, 4.448, -7.239], [-3.083, 1.776, -7.242], [-4.605, 4.436, -7.263], [4.611, 4.427, -7.243], [-1.548, 4.445, -7.247], [0.009, 1.776, -7.235], [0.004, 1.775, -5.347], [1.538, 4.446, -5.347], [-4.613, 4.438, -5.36], [4.61, 4.434, -5.352], [-3.082, 1.779, -5.349], [-1.546, 4.443, -5.354], [-0.003, 7.103, -5.358], [-6.149, 3.55, -4.723], [3.074, 3.55, -4.721], [-3.078, 3.553, -4.72], [-1.539, 6.216, -4.721], [-1.54, 0.888, -4.723], [-0.002, 3.554, -4.722], [1.535, 6.219, -4.719], [-6.152, 3.552, -2.832], [3.076, 3.552, -2.832], [-3.076, 3.552, -2.832], [-1.538, 6.215, -2.832], [-1.538, 0.888, -2.832], [0.0, 3.552, -2.832], [1.538, 6.215, -2.832], [-4.614, 2.664, -2.209], [-3.076, 5.327, -2.209], [-1.538, 2.664, -2.209], [0.0, 5.327, -2.209], [0.0, 0.0, -2.209], [1.538, 2.664, -2.209], [3.076, 5.327, -2.209], [-4.614, 2.664, -0.315], [-3.076, 5.327, -0.315], [-1.538, 2.664, -0.315], [0.0, 5.327, -0.315], [0.0, 0.0, -0.315], [1.538, 2.664, -0.315], [3.076, 5.327, -0.315], [-6.152, 3.552, 0.315], [3.076, 3.552, 0.315], [-3.076, 3.552, 0.315], [-1.538, 6.215, 0.315], [-1.538, 0.888, 0.315], [0.0, 3.552, 0.315], [1.538, 6.215, 0.315], [-6.152, 3.552, 2.203], [3.076, 3.552, 2.203], [-3.076, 3.552, 2.203], [-1.538, 6.215, 2.203], [-1.538, 0.888, 2.203], [0.0, 3.552, 2.203], [1.538, 6.215, 2.203], [0.0, 1.776, 2.826], [1.538, 4.44, 2.826], [-4.614, 4.44, 2.826], [4.614, 4.44, 2.826], [-3.076, 1.776, 2.826], [-1.538, 4.44, 2.826], [0.0, 7.103, 2.826], [0.002, 1.776, 4.725], [1.54, 4.441, 4.724], [-4.613, 4.438, 4.719], [4.616, 4.438, 4.715], [-3.075, 1.777, 4.72], [-1.538, 4.438, 4.723], [0.004, 7.103, 4.72], [-6.146, 3.549, 5.355], [3.081, 3.551, 5.347], [-3.079, 3.551, 5.357], [-1.536, 6.216, 5.347], [-1.538, 0.885, 5.347], [0.002, 3.553, 5.36], [1.541, 6.219, 5.358], [3.084, 3.545, 7.231], [-1.545, 0.885, 7.23], [-1.533, 6.218, 7.23], [-6.136, 3.549, 7.248], [-3.082, 3.543, 7.249], [1.536, 6.224, 7.25], [0.004, 3.558, 7.256], [-1.547, 2.653, 7.854], [3.07, 5.315, 7.861], [1.56, 2.662, 7.854], [-0.002, 5.35, 7.87], [-3.064, 5.325, 7.862], [-0.002, 0.005, 7.839], [-4.61, 2.658, 7.921], [3.069, 5.317, 9.745], [-1.516, 2.685, 9.744], [1.532, 2.663, 9.75], [-3.055, 5.315, 9.753], [0.012, 0.009, 9.718], [0.01, 5.313, 9.776], [-4.614, 2.66, 9.859], [0.016, 3.55, 10.283], [-1.554, 0.87, 10.377], [-3.066, 3.575, 10.418], [3.126, 3.533, 10.423], [1.56, 6.187, 10.445], [-1.538, 6.252, 10.412], [-6.18, 3.551, 10.387], [4.765, 4.565, 12.175], [-1.567, 1.626, 12.265], [1.636, 5.622, 12.264], [-2.729, 3.66, 12.311], [0.92, 1.072, 12.206], [2.577, 3.323, 12.339], [-1.064, 5.708, 12.392], [0.052, 3.528, 12.515], [-3.787, 4.965, 14.408], [0.787, 5.856, 14.539], [-5.821, 3.13, 14.27], [-0.764, 1.361, 14.618], [-1.771, 6.799, 14.488], [3.38, 4.949, 14.484], [-3.343, 2.229, 14.392], [-1.232, 4.011, 14.601], [1.319, 3.085, 14.594], [2.056, 5.387, 16.715], [-2.563, 4.51, 16.726], [0.56, 0.948, 16.706], [4.637, 4.443, 16.737], [0.053, 3.623, 16.769], [-4.55, 2.738, 16.72], [-0.463, 6.272, 16.732], [2.657, 2.692, 16.712], [-2.004, 1.825, 16.713], [-3.332, 2.283, 18.932], [-1.776, 6.717, 18.947], [1.307, 3.167, 18.974], [-0.73, 1.378, 18.953], [0.817, 5.845, 18.973], [-3.809, 4.922, 18.993], [-5.814, 3.141, 18.937], [3.394, 4.934, 18.947], [-1.229, 4.045, 18.975]]}}], "notes_on_the_results": {"notes": ["the relaxation of cell 1 stopped before it had settled, so those values aren't a fully relaxed interface's"]}, "run_times": ["structure search with the learned potential PET-MAD, 3 runs (179 to 233 atoms): 592 to 1,182 s each on 16 vCPUs (AMD EPYC).", "r²SCAN relaxation in our DFT code, 2 runs (179 to 233 atoms): 208 to 900 s each on 16 vCPUs (AMD EPYC).", "r²SCAN single point in our DFT code (233 atoms): 803 s on 16 vCPUs (AMD EPYC).", "r²SCAN single point in our DFT code (179 atoms): 103 s on 16 vCPUs (AMD EPYC)."]}